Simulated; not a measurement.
{"formula": "Sr3Ni2Al7", "space_group": "R-3m", "property": "orbital make-up of the electronic states", "method": {"name": "r²SCAN, with Löwdin's projections of the states", "program": "our DFT code", "known_error": "In our tests on 61 crystals, our DFT code and VASP agreed within 0.05 eV on a centre and 1 point on a share nine times in ten, but another choice of orbitals often changes a share by 10 to 60% of itself, and typically moves a centre by 0.1 eV, or by 0.3 for an early metal's d and 0.7 for a metal's p."}, "notes": ["Our DFT code projects the states on free atoms' orbitals, made orthogonal by Löwdin's method, and our own script averages over energy, so counts and shares are approximate.", "A shell's centre is the mean energy of the middle 80% of its filled states, over all its element's atoms, and its marks are the means around their 10% and 90% points. Its count includes its share of the bonds, so a formally empty shell has one too.", "Energies are from the Fermi level, and states are counted down to −12 eV, or −17 for Al 3p. A shell may have gaps between its marks, so its centre is a mean and needn't be a level. Weight in a distant band can pull a mark far out, and the centre too.", "Densities of states are of both spins, and are converged to about 5%, except beside narrow peaks and in dips. Those at the Fermi level are averaged over about 0.1 eV, so beside a steep edge they take in its tail.", "The rest of the states lies in shells that aren't named, such as most elements' outer s, or in no orbital, as between the atoms. Most metals' empty p shells aren't projected on, so their neighbours' counts and shares take in part of that weight.", "The empty d shell of Sr is projected on for the shares, and not for the counts.", "The d shell of Sr is wide enough to take in part of the neighbours' states, so its weight at the Fermi level can be too high."], "values": {"filled_shells": {"Ni 3d": {"electrons_per_atom": 9.0, "centre_eV": -1.88, "lower_mark_eV": -3.0, "upper_mark_eV": -0.8}, "Al 3p": {"electrons_per_atom": 2.5, "centre_eV": -2.66, "lower_mark_eV": -6.4, "upper_mark_eV": -0.5}}, "states_at_the_fermi_level_per_eV_per_atom": 0.52, "mean_states_per_eV_per_atom_in_ranges_from_the_fermi_level": {"−1.5 to 0 eV": 0.72, "−0.3 to 0 eV": 0.53, "0 to 0.3 eV": 0.49, "0 to 1.5 eV": 0.36}, "shares_at_the_fermi_level_percent": {"Al 3p": 46, "Sr 4d": 24, "Ni 3d": 18, "the rest": 12}, "states_at_the_fermi_level_per_eV_per_atom_of_its_element": {"Sr 4d": 0.51, "Ni 3d": 0.56, "Al 3p": 0.41}}, "structure": {"cell": {"a": 5.721, "c": 25.821}, "sites": [["Sr", "3a", 0, 0, 0], ["Sr", "6c", 0, 0, 0.1451], ["Ni", "6c", 0, 0, 0.3347], ["Al", "3b", 0, 0, 0.5], ["Al", "18h", 0.1663, 0.8337, 0.262]], "relaxed_in": "r²SCAN", "starting_structure": "a calculated one from the Alexandria database"}, "ground_state": {"method": "r²SCAN", "program": "our DFT code", "energy_above_hull_meV_per_atom": 89, "magnetic_order": "none"}, "notes_on_the_results": {"notes": ["Within 1.5 eV of the Fermi level the density of states, per eV and atom and averaged over about 0.1 eV, is highest (1.01) at −1.20 eV. It stays above half of that from −2.93 to −0.38 eV, which reaches beyond those 1.5 eV. Within 1.5 eV of the Fermi level it is lowest (0.21) at +1.40 eV."]}, "run_times": {"this_property": ["Our DFT code, r²SCAN single point with density of states, 2 runs (12 atoms, 7×7×7 k-mesh, 14×14×14 k-mesh for the density of states): 21 to 35 s each on 16 vCPUs (AMD EPYC).", "Of these, the runs added for the analysis of the shells (methods run: r²SCAN) used 9.3 vCPU-minutes.", "Of these, the runs added for the analysis of the Fermi level (methods run: r²SCAN) used 5.6 vCPU-minutes.", "A calculation may also rest on runs that weren't added for it."]}}